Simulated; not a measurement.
{"formula": "FeVTe2", "space_group": "P2_1/c", "property": "band gap", "method": {"name": "HSE06, without phonons or spin–orbit coupling", "program": "dft", "known_error": "In our tests on 44 magnetic insulators of 3d metals, HSE06 missed the measured gap, mostly an edge of absorption, by 0.7 eV on average, and was usually too wide."}, "notes": ["Whether the gap is direct is judged in the zone of the magnetic cell, which is twice as large as the crystal's primitive cell and folds its bands.", "Spin–orbit coupling, which is left out, may narrow or close this gap.", "In our tests on 257 tellurides, it took 0.2 eV off the gap in the median, and up to 0.6.", "HSE06 can open a false gap in a magnetic chalcogenide, pnictide or intermetallic compound of V, Cr, Fe, Co or Ni that is really a metal, or make a real gap far too wide: in one of our tests three times the measured one.", "HSE06 with spin–orbit coupling isn't set up here for magnets.", "The remaining notes are on the crystal's structure and ground state.", "r²SCAN's large moments can open a gap in a chalcogenide or pnictide of Fe, Co or Ni that is really a metal, as FeSe is, though a real gap may also be over twice as wide.", "r²SCAN+rVV10 can choose the wrong magnetic order, or give one to a crystal that really has none.", "r²SCAN puts the magnetic metals Cr, Fe and Co too low in energy beside many of their compounds, so this crystal's energy above the hull may be too high."], "caution": "The crystal's structure or ground state is in some doubt; see the notes after the results.", "structure": {"cell": {"a": 8.161, "b": 6.406, "c": 8.167, "beta": 116.93}, "sites": [["Fe", "4e", 0.1146, 0.1277, 0.0622], ["V", "4e", 0.0201, 0.539, 0.8084], ["Te", "4e", 0.2165, 0.7316, 0.1422], ["Te", "4e", 0.3071, 0.2452, 0.4009]], "relaxed_in": "r²SCAN+rVV10", "starting_structure": "a calculated one from the Alexandria database"}, "values": {"band_gap_eV": 0.55, "gap_type": "direct", "least_direct_gap_eV": 0.55, "band_gap_with_spin_orbit_eV": null}, "ground_state": {"method": "r²SCAN+rVV10", "program": "dft", "energy_above_hull_meV_per_atom": 49, "band_gap_eV": 0.06, "band_gap_with_spin_orbit_eV": 0.0, "magnetic_order": "antiferromagnetic", "kind_of_order_is_decided_in_this_method": false}, "notes_on_the_results": {"notes": ["The remaining notes are on the crystal's structure and ground state.", "The magnetic order is undecided, since the lowest states are too close to rank with confidence."]}, "run_times": {"this_property": ["HSE06 single point with band energies, 5 runs (32 atoms, 8 k-points, spin-polarised): from 1.8 min to 4.7 min (both of those: bands at 4 k-points) on 32 vCPUs (AMD EPYC), summing to 13 min.", "PBEsol+U single point, 2 runs (32 atoms, 4 k-points, spin-polarised): 26 to 43 s each on 4 vCPUs (Intel Xeon 6975P-C).", "PBEsol+U search for the lowest filling of the orbitals (32 atoms, 4 k-points, spin-polarised, light settings): 90 s on one H100 GPU.", "Together these used 6.9 vCPU-hours and 90 s of an H100."]}}